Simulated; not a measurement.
{"formula": "LuBiO3", "space_group": "Pnma", "property": "quasiparticle band gap", "method": {"name": "G₀W₀ from r²SCAN with the DFT code's correction for the incomplete basis and the self-energy's off-diagonal terms, without phonons or spin–orbit coupling, but for the values that name the coupling", "program": "The DFT code, with the basis correction and the off-diagonal terms from", "known_error": "In our tests on 3 compounds of Lu, G₀W₀ from r²SCAN with the basis correction and the self-energy's diagonal alone was 0.5 eV (8%) wider than the one measured band gap, of 5.79 eV. It lay from 0 to 0.12 eV below the 2 measured optical gaps, which excitons can lower, and differed from them by 4% in the median. Spin–orbit coupling was included in 2 of those tests. This record also has the off-diagonal terms, which usually narrow the gaps of Lu's oxides. With them and with spin–orbit coupling, in one compound of Lu, G₀W₀ from r²SCAN was 0.1 eV (1%) wider than the one measured band gap, of 5.79 eV. In our tests on nine simple compounds of Tl, Pb or Bi, with an extrapolated basis, G₀W₀ from r²SCAN was 0.3 eV too wide on average with spin–orbit coupling."}, "notes": ["For the gap with spin–orbit coupling, each band edge is moved as the coupling moves it in r²SCAN.", "r²SCAN puts lutetium's filled 4f level too high, so the change that the coupling makes there may be far too large.", "Excitons absorb light below this gap: by some tens of meV in a covalent semiconductor, by up to several tenths of an eV in an oxide, and by 1 to 4 eV where molecular ions or separate groups, such as NO₂⁻ or VO₄³⁻, hold them."], "structure": {"cell": {"a": 6.122, "b": 8.282, "c": 5.683}, "sites": [["Lu", "4a", 0, 0, 0], ["Bi", "4c", 0.0333, 0.25, 0.4878], ["O", "4c", 0.4538, 0.25, 0.639], ["O", "8d", 0.1828, 0.5635, 0.669]], "relaxed_in": "r²SCAN", "starting_structure": "a calculated one from the Open Quantum Materials Database"}, "values": {"band_gap_eV": 4.41, "gap_type": "direct", "valence_top_at": "Γ", "conduction_bottom_at": "Γ", "least_direct_gap_eV": 4.41, "numerical_error_eV": 0.25, "quasiparticle_weight_at_valence_top": 0.77, "quasiparticle_weight_at_conduction_bottom": 0.82, "gap_between_the_same_states_in_r²SCAN_eV": 3.34, "gap_between_the_same_states_with_bare_exchange_eV": 10.6, "band_gap_with_spin_orbit_eV": 3.95, "least_direct_gap_with_spin_orbit_eV": 3.95}, "ground_state": {"method": "r²SCAN", "program": "dft", "energy_above_hull_meV_per_atom": 36, "band_gap_eV": 3.34, "band_gap_with_spin_orbit_eV": 2.88, "magnetic_order": "none"}, "notes_on_the_results": {"notes": ["On 24 k-points, with the screening and the empty bands cut off at 100 eV, G₀W₀'s gap is an unconverged 4.06 eV between the two states that form the edges with the basis correction, but before the bands mix. Extrapolating the mesh, from 8 and 24 points, changes that by −0.01 eV. The DFT code's own correction for the incomplete basis, taken from two further runs on that finer mesh, one without it and one with it and with the program's own choice of bands and screening cutoff, changes it by +0.39 eV. The self-energy's off-diagonal terms, which let the bands mix, are from one more run on that mesh, and change the gap by −0.04 eV. The numerical error is about ±0.25 eV, mostly from the basis. The basis's share of that error isn't measured for this crystal, but is taken as 40% of the correction, and at least 0.25 eV. That of the mixing isn't estimated, and is left out.", "Where r²SCAN mixes Lu's filled 4f levels into the valence top, the off-diagonal terms can undo part of that and raise the top, though no second code has checked by how much.", "The weights Z, the gaps between the same states and any remark on the bands' order are for the states before they mix.", "The compact f levels of Lu converge very slowly with the basis in GW, so where they form a band edge, the gap rests on the DFT code's correction for that basis, and may be off by a few tenths of an eV. Its accuracy isn't established for Lu, where the error may be larger.", "The quasiparticle equation is linearised, but for the off-diagonal terms' effect, which is the difference between its roots with and without them. The weights Z are from the runs without the basis correction.", "The DFT code gives the quasiparticle levels and their correction for the basis, and our own scripts extrapolate them in k-points and interpolate them onto a denser mesh of k-points."]}, "run_times": {"this_property": ["G₀W₀@r²SCAN quasiparticle energies with their ground state (20 atoms, 8 k-points, 770 bands, 100 eV screening cutoff): 58 s on 4 vCPUs (AMD EPYC).", "G₀W₀@r²SCAN quasiparticle energies with their ground state (20 atoms, 24 k-points, 770 bands, 100 eV screening cutoff): 64 s on 16 vCPUs (AMD EPYC).", "r²SCAN single point with band energies (20 atoms, 36 k-points, bands at 7 k-points): 18 s on 4 vCPUs (AMD EPYC).", "G₀W₀@r²SCAN quasiparticle energies without the basis correction, with their ground state (20 atoms, 24 k-points, 770 bands, 100 eV screening cutoff): 2.9 min on 4 vCPUs (Intel Xeon).", "G₀W₀@r²SCAN quasiparticle energies with the basis correction, with their ground state (20 atoms, 24 k-points, 548 bands, 100 eV screening cutoff): 3.2 min on 4 vCPUs (Intel Xeon).", "G₀W₀@r²SCAN quasiparticle energies with the basis correction and off-diagonal terms, with their ground state (20 atoms, 24 k-points, 548 bands, 100 eV screening cutoff): 6.1 min on 4 vCPUs (Intel Xeon).", "r²SCAN+SOC single point with band energies (20 atoms, 36 k-points, with a search for the band edges over many further k-points): 15 s on 16 vCPUs (AMD EPYC).", "Together these used 75 vCPU-minutes."]}}